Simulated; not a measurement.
{"material": "TiN(001) on Ta-ended TaN(0001) (ε-TaN structure)", "family": "metal films on conducting carbides and nitrides", "design": {"metal": "TiN(001)", "substrate": "epsilon-TaN(0001):Ta"}, "interface": "TiN(001) on Ta-ended TaN(0001) (ε-TaN structure)", "metal_structure": "rock salt", "model": "A clean film on a clean face, at 0 K. It is strained to a common cell with at least six of its atoms to a layer, and never to a smaller one or a multiple of that, even where the two lattices match, so it usually meets the face at many different sites. The work of adhesion is the work to part them, or twice the metal's surface energy if that is less. The contact angle follows from it by the Young–Dupré equation.", "method": "r²SCAN+rVV10 with PAW at 450 eV, in the DFT code. The learned potential PET-MAD searched for the face's reconstruction and the film's placing, and DFT relaxed the lowest that it found, with the ceramic's lower half held and the film's outer layers rigid. There is no dipole correction. Each material's crystal and surface energy, and an insulator's band edges, were calculated once beforehand, and aren't among this design's timed runs.", "check_against_measurements": {"summary": "The work of adhesion was compared with published wetting, mostly read at second hand (Samsonov 1980, Xiao 1996, Nicholas 1998, Frage 2002, and others). Nearly all is of liquid drops, whose works were divided by 0.78, the median ratio of the liquids' measured tensions to the calculated surface energies. Only six pairs on these crystals were scored, too few for a verdict. Changes between Ag, Cu, Co and Ni on TiN were 0.89 J/m² off, against 1.68 for predicting none. The one change of substrate was 2.7 J/m² off, against a single doubtful angle for Co on ZrN, so the least change is supported only for a change of metal. On TiN and TiC, Ag, Cu, Co and Sn came out 0.5 to 1.2 J/m² too high. Pairs that reacted in the laboratory or were disputed were left out, though some are allowed here, such as Co on TiC. The angle was not scored, and the height is unchecked. Those six are all on the rock salt structure. Two that were found later, Cu on Mo₂C and Ag on Ti₂SnC, were missed by 0.1 and 0.2 J/m². The second was calculated to wet fully, so its value is just twice silver's surface energy. The other structures are unchecked, as are films of Sb, Bi and compounds.", "properties": {"work of adhesion": {"bar": "missed, with an error in a change of 1.30 J/m² where at most 0.45 was allowed, on 4 independent changes where 8 were needed", "least_change_taken_as_resolved": "1.5 J/m²"}}}, "warnings": ["This face's ending names its highest atoms, or an ionic crystal's highest cation, which needn't make up its whole outer plane.", "The film is perfectly ordered, and none of its elements is let gather at a face. Its contact angle is only formal."], "caution": "Some of these results are doubtful; see the notes after them.", "work_of_adhesion_J_per_m2": 3.56, "work_to_part_J_per_m2": 3.67, "work_to_part_before_sides_relax_J_per_m2": 4.71, "work_to_part_by_PET_MAD_J_per_m2": 3.35, "given_back_as_sides_relax_J_per_m2": {"film": 0.89, "ceramic": 0.15}, "contact_angle_degrees": 0, "metal_surface_energy_J_per_m2": 1.78, "ceramic_surface_energy_mean_of_both_faces_J_per_m2": 3.96, "first_layer_above_highest_ceramic_atom_angstrom": 2.07, "first_layer_to_nearest_ceramic_atom": {"N–Ta": {"least_angstrom": 2.14, "mean_angstrom": 2.57, "film_atoms": 12, "film_atoms_near_the_least": 8, "near_means_within_angstrom": 0.35}, "N–N": {"least_angstrom": 3.23, "mean_angstrom": 3.68, "film_atoms": 12, "film_atoms_near_the_least": 4, "near_means_within_angstrom": 0.35}, "Ti–Ta": {"least_angstrom": 2.59, "mean_angstrom": 2.82, "film_atoms": 12, "film_atoms_near_the_least": 8, "near_means_within_angstrom": 0.35}, "Ti–N": {"least_angstrom": 3.67, "mean_angstrom": 3.82, "film_atoms": 12, "film_atoms_near_the_least": 12, "near_means_within_angstrom": 0.35}}, "in_the_top_angstrom_of_a_cell_of_the_bare_face": "2 Ta", "area_angstrom2": 116.6, "film_principal_strains": [0.0636, 0.0234], "angle_as_laid_between_film_shortest_in_plane_bond_and_face_shortest_repeat_degrees": 0.0, "k_mesh": [3, 2, 1], "crystals": ["TaN is indexed in P-62m, with a = 5.189 Å, c = 2.904 Å, as DFT relaxed it. It started from the Crystallography Open Database's entry 2106407, which PET-MAD relaxed first."], "structure_relaxed_by_PET_MAD": {"cell_angstrom": [[0.0, 8.988, 0.0], [-12.972, 4.494, 0.0], [0.0, 0.0, 26.598]], "elements": ["Ta", "Ta", "Ta", "Ta", "Ta", "N", "N", "N", "N", "N", "N", "N", "N", "N", "N", "N", "N", "N", "N", "N", "Ta", "Ta", "Ta", "Ta", "Ta", "Ta", "Ta", "Ta", "Ta", "Ta", "Ta", "Ta", "Ta", "Ta", "Ta", "N", "N", "N", "N", "N", "N", "N", "N", "N", "N", "N", "N", "N", "N", "N", "Ta", "Ta", "Ta", "Ta", "Ta", "Ta", "Ta", "Ta", "Ta", "Ta", "Ta", "Ta", "Ta", "Ta", "Ta", "N", "N", "N", "N", "N", "N", "N", "N", "N", "N", "N", "N", "N", "N", "N", "Ta", "Ta", "Ta", "Ta", "Ta", "Ta", "Ta", "Ta", "Ta", "Ta", "Ti", "Ti", "Ti", "Ti", "Ti", "Ti", "Ti", "Ti", "Ti", "Ti", "Ti", "Ti", "N", "N", "N", "N", "N", "N", "N", "N", "N", "N", "N", "N", "Ti", "Ti", "Ti", "Ti", "Ti", "Ti", "Ti", "Ti", "Ti", "Ti", "Ti", "Ti", "N", "N", "N", "N", "N", "N", "N", "N", "N", "N", "N", "N", "Ti", "Ti", "Ti", "Ti", "Ti", "Ti", "Ti", "Ti", "Ti", "Ti", "Ti", "Ti", "N", "N", "N", "N", "N", "N", "N", "N", "N", "N", "N", "N", "Ti", "Ti", "Ti", "Ti", "Ti", "Ti", "Ti", "Ti", "Ti", "Ti", "Ti", "Ti", "N", "N", "N", "N", "N", "N", "N", "N", "N", "N", "N", "N"], "positions_angstrom": [[-7.784, 4.494, 5.5], [-10.378, 8.987, 5.5], [-0.0, 8.987, 5.5], [-2.595, 4.494, 5.5], [-5.189, 8.987, 5.5], [-5.851, 4.494, 5.515], [-8.445, 8.987, 5.515], [-11.04, 4.494, 5.515], [-0.662, 4.494, 5.515], [-3.256, 8.987, 5.515], [-6.156, 7.313, 5.515], [-8.75, 11.807, 5.515], [-11.345, 7.313, 5.515], [-0.967, 7.313, 5.515], [-3.562, 2.819, 5.515], [-8.75, 6.168, 5.515], [-11.345, 10.662, 5.515], [-0.967, 1.674, 5.515], [-3.561, 6.168, 5.515], [-6.156, 10.662, 5.515], [-7.784, 7.49, 6.701], [-10.378, 11.983, 6.701], [-0.0, 2.996, 6.701], [-2.595, 7.49, 6.701], [-5.189, 2.996, 6.701], [-5.189, 5.992, 6.701], [-7.784, 10.486, 6.701], [-10.378, 5.992, 6.701], [-0.0, 5.992, 6.701], [-2.595, 1.498, 6.701], [-7.784, 4.494, 8.281], [-10.378, 8.988, 8.281], [0.0, 0.0, 8.281], [-2.594, 4.494, 8.281], [-5.189, 8.988, 8.281], [-5.746, 4.494, 8.281], [-8.34, 8.988, 8.281], [-10.935, 4.494, 8.281], [-0.557, 4.494, 8.281], [-3.151, 8.988, 8.281], [-6.208, 7.223, 8.281], [-8.802, 11.717, 8.281], [-11.397, 7.223, 8.281], [-1.019, 7.223, 8.281], [-3.613, 2.729, 8.281], [-8.802, 6.259, 8.281], [-11.397, 10.752, 8.281], [-1.019, 1.765, 8.281], [-3.613, 6.259, 8.281], [-6.208, 10.752, 8.281], [-7.781, 7.491, 9.745], [-10.374, 11.995, 9.736], [-0.004, 2.979, 9.663], [-2.606, 7.5, 9.747], [-5.193, 2.987, 9.727], [-5.188, 6.005, 9.727], [-7.783, 10.488, 9.745], [-10.368, 5.975, 9.731], [-0.003, 6.007, 9.672], [-2.607, 1.484, 9.743], [-7.799, 4.493, 11.274], [-10.396, 8.983, 11.248], [-0.008, 8.977, 11.242], [-2.601, 4.491, 11.259], [-5.164, 8.994, 11.272], [-5.775, 4.502, 11.128], [-8.374, 8.995, 11.202], [-10.958, 4.497, 11.262], [-0.585, 4.495, 11.035], [-3.148, 8.99, 11.332], [-6.178, 7.248, 11.239], [-8.809, 11.724, 11.227], [-11.396, 7.221, 11.078], [-0.998, 7.215, 11.151], [-3.629, 2.748, 11.194], [-8.797, 6.253, 11.229], [-11.401, 10.743, 11.102], [-1.003, 1.752, 11.142], [-3.617, 6.244, 11.204], [-6.188, 10.74, 11.244], [-7.803, 7.529, 12.649], [-10.478, 11.869, 12.688], [-12.947, 7.594, 12.457], [-2.476, 7.346, 12.695], [-5.212, 3.095, 12.64], [-5.202, 5.921, 12.638], [-7.817, 10.47, 12.655], [-10.461, 6.128, 12.675], [0.027, 5.86, 12.497], [-2.493, 1.658, 12.684], [-17.243, 20.478, 14.954], [-15.322, 17.82, 14.389], [-12.97, 15.532, 14.866], [-23.585, 22.311, 14.355], [-21.629, 20.052, 14.971], [-19.532, 18.001, 14.816], [-17.281, 15.554, 14.966], [-15.139, 22.534, 15.009], [-12.967, 20.601, 14.845], [-23.76, 18.044, 15.008], [-21.662, 25.01, 14.958], [-19.354, 22.479, 14.829], [-15.169, 20.439, 14.802], [-13.056, 17.912, 14.172], [-23.708, 20.146, 14.787], [-21.486, 22.427, 14.453], [-19.395, 20.284, 14.383], [-17.408, 17.951, 14.603], [-15.195, 15.652, 14.794], [-12.964, 13.554, 14.967], [-23.728, 24.936, 14.794], [-21.602, 18.021, 14.944], [-19.437, 15.702, 14.388], [-17.302, 22.5, 14.938], [-17.332, 22.5, 16.991], [-15.112, 20.138, 16.855], [-12.968, 18.002, 16.913], [-23.79, 24.627, 16.848], [-21.621, 22.494, 16.881], [-19.445, 20.251, 16.926], [-17.292, 17.999, 16.835], [-15.127, 15.888, 16.882], [-12.961, 13.53, 16.994], [-23.78, 20.392, 16.878], [-21.574, 18.012, 16.998], [-19.464, 15.759, 16.924], [-17.284, 20.236, 16.94], [-15.126, 18.008, 16.754], [-12.966, 15.803, 16.896], [-23.776, 22.504, 16.742], [-21.61, 20.272, 16.956], [-19.423, 18.008, 16.891], [-17.295, 15.77, 16.949], [-15.132, 22.514, 16.987], [-12.964, 20.221, 16.878], [-23.766, 18.022, 16.991], [-21.619, 24.728, 16.942], [-19.481, 22.5, 16.881], [-17.288, 20.256, 18.986], [-15.126, 18.009, 18.986], [-12.964, 15.762, 18.986], [-23.774, 22.503, 18.986], [-21.612, 20.256, 18.986], [-19.45, 18.009, 18.986], [-17.288, 15.762, 18.986], [-15.126, 22.503, 18.986], [-12.964, 20.256, 18.986], [-23.774, 18.009, 18.986], [-21.612, 24.75, 18.986], [-19.45, 22.503, 18.986], [-15.126, 20.256, 18.986], [-12.964, 18.009, 18.986], [-23.775, 20.256, 18.986], [-21.612, 22.503, 18.986], [-19.45, 20.256, 18.986], [-17.288, 18.009, 18.986], [-15.126, 15.762, 18.986], [-12.964, 13.515, 18.986], [-23.775, 24.75, 18.986], [-21.612, 18.009, 18.986], [-19.45, 15.762, 18.986], [-17.288, 22.503, 18.986], [-17.288, 22.503, 21.098], [-15.126, 20.256, 21.098], [-12.964, 18.009, 21.098], [-23.774, 24.75, 21.098], [-21.612, 22.503, 21.098], [-19.45, 20.256, 21.098], [-17.288, 18.009, 21.098], [-15.126, 15.762, 21.098], [-12.964, 13.515, 21.098], [-23.774, 20.256, 21.098], [-21.612, 18.009, 21.098], [-19.45, 15.762, 21.098], [-17.288, 20.256, 21.098], [-15.126, 18.009, 21.098], [-12.964, 15.762, 21.098], [-23.774, 22.503, 21.098], [-21.612, 20.256, 21.098], [-19.45, 18.009, 21.098], [-17.288, 15.762, 21.098], [-15.126, 22.503, 21.098], [-12.964, 20.256, 21.098], [-23.774, 18.009, 21.098], [-21.612, 24.75, 21.098], [-19.45, 22.503, 21.098]]}, "structure_relaxed_by_DFT": {"cell_angstrom": [[0.0, 8.988, 0.0], [-12.972, 4.494, 0.0], [0.0, 0.0, 26.598]], "elements": ["Ta", "Ta", "Ta", "Ta", "Ta", "N", "N", "N", "N", "N", "N", "N", "N", "N", "N", "N", "N", "N", "N", "N", "Ta", "Ta", "Ta", "Ta", "Ta", "Ta", "Ta", "Ta", "Ta", "Ta", "Ta", "Ta", "Ta", "Ta", "Ta", "N", "N", "N", "N", "N", "N", "N", "N", "N", "N", "N", "N", "N", "N", "N", "Ta", "Ta", "Ta", "Ta", "Ta", "Ta", "Ta", "Ta", "Ta", "Ta", "Ta", "Ta", "Ta", "Ta", "Ta", "N", "N", "N", "N", "N", "N", "N", "N", "N", "N", "N", "N", "N", "N", "N", "Ta", "Ta", "Ta", "Ta", "Ta", "Ta", "Ta", "Ta", "Ta", "Ta", "Ti", "Ti", "Ti", "Ti", "Ti", "Ti", "Ti", "Ti", "Ti", "Ti", "Ti", "Ti", "N", "N", "N", "N", "N", "N", "N", "N", "N", "N", "N", "N", "Ti", "Ti", "Ti", "Ti", "Ti", "Ti", "Ti", "Ti", "Ti", "Ti", "Ti", "Ti", "N", "N", "N", "N", "N", "N", "N", "N", "N", "N", "N", "N", "Ti", "Ti", "Ti", "Ti", "Ti", "Ti", "Ti", "Ti", "Ti", "Ti", "Ti", "Ti", "N", "N", "N", "N", "N", "N", "N", "N", "N", "N", "N", "N", "Ti", "Ti", "Ti", "Ti", "Ti", "Ti", "Ti", "Ti", "Ti", "Ti", "Ti", "Ti", "N", "N", "N", "N", "N", "N", "N", "N", "N", "N", "N", "N"], "positions_angstrom": [[-7.784, 4.494, 5.5], [-10.378, 8.987, 5.5], [-0.0, 8.987, 5.5], [-2.595, 4.494, 5.5], [-5.189, 8.987, 5.5], [-5.851, 4.494, 5.515], [-8.445, 8.987, 5.515], [-11.04, 4.494, 5.515], [-0.662, 4.494, 5.515], [-3.256, 8.987, 5.515], [-6.156, 7.313, 5.515], [-8.75, 11.807, 5.515], [-11.345, 7.313, 5.515], [-0.967, 7.313, 5.515], [-3.562, 2.819, 5.515], [-8.75, 6.168, 5.515], [-11.345, 10.662, 5.515], [-0.967, 1.674, 5.515], [-3.561, 6.168, 5.515], [-6.156, 10.662, 5.515], [-7.784, 7.49, 6.701], [-10.378, 11.983, 6.701], [-0.0, 2.996, 6.701], [-2.595, 7.49, 6.701], [-5.189, 2.996, 6.701], [-5.189, 5.992, 6.701], [-7.784, 10.486, 6.701], [-10.378, 5.992, 6.701], [-0.0, 5.992, 6.701], [-2.595, 1.498, 6.701], [-7.784, 4.494, 8.281], [-10.378, 8.988, 8.281], [0.0, 0.0, 8.281], [-2.594, 4.494, 8.281], [-5.189, 8.988, 8.281], [-5.746, 4.494, 8.281], [-8.34, 8.988, 8.281], [-10.935, 4.494, 8.281], [-0.557, 4.494, 8.281], [-3.151, 8.988, 8.281], [-6.208, 7.223, 8.281], [-8.802, 11.717, 8.281], [-11.397, 7.223, 8.281], [-1.019, 7.223, 8.281], [-3.613, 2.729, 8.281], [-8.802, 6.259, 8.281], [-11.397, 10.752, 8.281], [-1.019, 1.765, 8.281], [-3.613, 6.259, 8.281], [-6.208, 10.752, 8.281], [-7.782, 7.493, 9.721], [-10.374, 11.996, 9.711], [-0.002, 2.977, 9.65], [-2.597, 7.502, 9.717], [-5.189, 2.988, 9.705], [-5.185, 6.002, 9.707], [-7.785, 10.484, 9.722], [-10.371, 5.975, 9.704], [-0.002, 6.009, 9.66], [-2.602, 1.484, 9.712], [-7.794, 4.492, 11.233], [-10.394, 8.986, 11.22], [-0.003, 8.982, 11.233], [-2.605, 4.492, 11.205], [-5.162, 8.993, 11.266], [-5.775, 4.498, 11.103], [-8.374, 8.991, 11.186], [-10.958, 4.496, 11.226], [-0.586, 4.493, 11.018], [-3.141, 8.99, 11.258], [-6.186, 7.243, 11.207], [-8.805, 11.723, 11.184], [-11.394, 7.224, 11.081], [-1.002, 7.224, 11.128], [-3.62, 2.745, 11.175], [-8.797, 6.254, 11.184], [-11.402, 10.748, 11.109], [-1.004, 1.755, 11.118], [-3.613, 6.248, 11.188], [-6.193, 10.741, 11.21], [-7.81, 7.521, 12.619], [-10.47, 11.867, 12.663], [-12.958, 7.604, 12.452], [-2.48, 7.353, 12.666], [-5.225, 3.089, 12.611], [-5.21, 5.921, 12.612], [-7.825, 10.476, 12.624], [-10.447, 6.131, 12.643], [0.004, 5.861, 12.488], [-2.483, 1.654, 12.649], [-17.247, 20.509, 14.918], [-15.314, 17.768, 14.375], [-12.953, 15.536, 14.815], [-23.568, 22.264, 14.309], [-21.593, 20.05, 14.954], [-19.533, 18.01, 14.82], [-17.29, 15.546, 14.931], [-15.12, 22.551, 15.004], [-12.946, 20.588, 14.804], [-23.756, 18.061, 15.009], [-21.632, 25.026, 14.943], [-19.356, 22.493, 14.829], [-15.174, 20.457, 14.754], [-13.017, 17.916, 14.222], [-23.684, 20.143, 14.76], [-21.473, 22.423, 14.416], [-19.404, 20.262, 14.4], [-17.388, 17.949, 14.603], [-15.195, 15.656, 14.756], [-12.955, 13.551, 14.932], [-23.701, 24.97, 14.764], [-21.599, 18.027, 14.919], [-19.454, 15.72, 14.405], [-17.302, 22.508, 14.911], [-17.304, 22.504, 16.955], [-15.09, 20.098, 16.818], [-12.96, 18.005, 16.856], [-23.785, 24.595, 16.817], [-21.59, 22.492, 16.857], [-19.436, 20.256, 16.889], [-17.318, 18.004, 16.78], [-15.1, 15.906, 16.856], [-12.958, 13.526, 16.971], [-23.78, 20.41, 16.855], [-21.589, 18.025, 16.973], [-19.458, 15.757, 16.89], [-17.27, 20.233, 16.886], [-15.127, 18.003, 16.704], [-12.957, 15.806, 16.851], [-23.762, 22.503, 16.707], [-21.61, 20.275, 16.913], [-19.428, 18.01, 16.86], [-17.285, 15.774, 16.899], [-15.125, 22.529, 16.946], [-12.956, 20.221, 16.833], [-23.767, 18.041, 16.952], [-21.622, 24.725, 16.897], [-19.458, 22.501, 16.851], [-17.282, 20.255, 18.947], [-15.12, 18.008, 18.947], [-12.958, 15.761, 18.947], [-23.768, 22.502, 18.947], [-21.606, 20.255, 18.947], [-19.444, 18.008, 18.947], [-17.282, 15.761, 18.947], [-15.12, 22.502, 18.947], [-12.958, 20.255, 18.947], [-23.768, 18.008, 18.947], [-21.606, 24.749, 18.947], [-19.444, 22.502, 18.947], [-15.12, 20.255, 18.947], [-12.958, 18.008, 18.947], [-23.768, 20.255, 18.947], [-21.606, 22.502, 18.947], [-19.444, 20.255, 18.947], [-17.282, 18.008, 18.947], [-15.12, 15.761, 18.947], [-12.958, 13.514, 18.947], [-23.768, 24.749, 18.947], [-21.606, 18.008, 18.947], [-19.444, 15.761, 18.947], [-17.282, 22.502, 18.947], [-17.282, 22.502, 21.06], [-15.12, 20.255, 21.06], [-12.958, 18.008, 21.06], [-23.768, 24.749, 21.06], [-21.606, 22.502, 21.06], [-19.444, 20.255, 21.06], [-17.282, 18.008, 21.06], [-15.12, 15.761, 21.06], [-12.958, 13.514, 21.06], [-23.768, 20.255, 21.06], [-21.606, 18.008, 21.06], [-19.444, 15.761, 21.06], [-17.282, 20.255, 21.06], [-15.12, 18.008, 21.06], [-12.958, 15.761, 21.06], [-23.768, 22.502, 21.06], [-21.606, 20.255, 21.06], [-19.444, 18.008, 21.06], [-17.282, 15.761, 21.06], [-15.12, 22.502, 21.06], [-12.958, 20.255, 21.06], [-23.768, 18.008, 21.06], [-21.606, 24.749, 21.06], [-19.444, 22.502, 21.06]]}, "work_of_adhesion_is_capped": "The calculated work to part is larger than the metal's own work of cohesion, so the work of adhesion is the latter. The work to part is the interface's, and a margin of under about 0.1 J/m² doesn't settle which would break first.", "notes_on_the_results": {"known_limit": "The work to part is the strained film's, while the metal's surface energy is the unstrained one. The contact angle, the cap on the work of adhesion and any interface energy therefore mix the two, and may be biased where the strain changes the film's area by over 5%, as it does in this cell. The size of that bias wasn't calculated. "}, "run_times": ["search of a film's placings with PET-MAD (186 atoms): 127 s on 16 vCPUs (Intel Xeon).", "r²SCAN+rVV10 relaxation of a slab, 5 runs (90 to 186 atoms): 49 to 1,387 s each on 16 vCPUs (Intel Xeon)."]}